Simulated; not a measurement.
{"formula": "MnPtSn", "space_group": "F-43m", "property": "relaxed structure and formation energy", "method": {"name": "r²SCAN", "program": "our DFT code", "known_error": "On magnetic metals in our tests, it missed measured formation enthalpies by 0.08 eV per atom and volumes by 2% on average."}, "notes": ["A learned potential took the relaxation's first steps, and DFT finished it. No distortion of lower symmetry was looked for, except any that an order of spins or orbitals brings, so the crystal may be unstable against one.", "The values with spin–orbit coupling rest on a further run, with no atom moved and the spins started along c. All the others leave it out. In our tests on six compounds, our DFT code and VASP differed by 0.01 eV per atom on average in the coupling's effect on the formation energy.", "The hull is built from a list of measured and predicted phases of these elements, in the same method. Most of those were relaxed by a learned potential and then loosely by DFT, which in a few left the potential's cell as it was.", "In our tests the cohesive energies of 22 transition metals missed by 0.4 eV per atom on average, and a compound carries its elements' errors in proportion.", "The states at the Fermi level are averaged over about 0.1 eV.", "The formation energy is relative to antiferromagnetic δ-Mn (lower in r²SCAN than its usual form), fcc Pt and grey Sn.", "The relaxed crystal is itself among the listed phases, one from the Materials Project.", "r²SCAN puts grey tin, the reference for Sn, about 0.1 eV per atom too far below white tin, the metal (against the real difference in Mehl et al., arXiv:2010.07168). So a metal's formation energy can be about 0.1 eV too high for each Sn atom, as our fit to measured intermetallics also finds, with a wide scatter. That changes its energy above the hull only where elemental Sn is a competing phase.", "r²SCAN can give a metal moments that are too large, or that the real one lacks, and can choose the wrong order.", "r²SCAN's large moments on Mn made several metals' volumes over 5% too large in our tests."], "caution": "Some of these results are doubtful; see the notes after them.", "structure": {"cell": {"a": 6.206}, "sites": [["Mn", "4a", 0, 0, 0], ["Pt", "4c", 0.25, 0.25, 0.25], ["Sn", "4b", 0.5, 0.5, 0.5]], "relaxed_in": "r²SCAN", "before_relaxation": {"source": "a measured one from the Crystallography Open Database", "space_group": "F-43m", "cell": {"a": 6.263}, "sites": [["Mn", "4a", 0, 0, 0], ["Pt", "4c", 0.25, 0.25, 0.25], ["Sn", "4b", 0.5, 0.5, 0.5]]}}, "values": {"formation_energy_eV_per_atom": -0.551, "energy_above_hull_meV_per_atom": 0, "cohesive_energy_eV_per_atom": 4.61, "band_gap_eV": 0.0, "states_at_fermi_level_per_eV_per_atom": 0.56, "unenhanced_sommerfeld_coefficient_mJ_per_K2_per_mol_of_atoms": 1.32, "density_g_per_cm3": 10.25, "volume_Å3_per_atom": 19.92, "magnetic_order": "ferromagnetic", "kind_of_order_is_decided_in_this_method": true, "net_moment_μB_per_formula_unit": 3.96, "formation_energy_with_spin_orbit_eV_per_atom": -0.538, "band_gap_with_spin_orbit_eV": 0.0, "states_at_fermi_level_with_spin_orbit_per_eV_per_atom": 0.54, "dimensions_of_bonding": 3, "is_polar": false, "nearest_neighbours_Å": {"Mn–Pt": 2.69, "Pt–Sn": 2.69}, "neighbours": {"Mn": "4 Pt at 2.69 Å and 6 Sn at 3.10 Å", "Pt": "4 Sn at 2.69 Å and 4 Mn at 2.69 Å", "Sn": "4 Pt at 2.69 Å and 6 Mn at 3.10 Å"}, "lowest_mixture_of_other_formulas": [{"formula": "MnPt", "space_group": "P4/mmm", "share_of_atoms": 0.667, "formation_energy_eV_per_atom": -0.76, "structure_is_from": "the Materials Project"}, {"formula": "Sn", "share_of_atoms": 0.333}], "energy_above_that_mixture_meV_per_atom": -45}, "measured": ["Measured at an unlisted temperature: a = 6.263 Å (Masumoto and Watanabe, Transactions of the Japan Institute of Metals, 1973; COD 1522488). The relaxed volume is 2.7% smaller.", "The measured net moment is 3.42 μB per formula unit (quoted by Shahjahan et al., Journal of Bangladesh Academy of Sciences, 2021).", "The measured Curie temperature is 326 K, from the magnetisation on warming and cooling, on a polycrystal (Jamaluddin et al., arXiv:2212.00360, 2022).", "A measured moment includes the orbital part, which a calculation without spin–orbit coupling leaves out.", "Measured: saturation moment per atom 1.17 μB (ground state).", "Measured: saturation moment per atom 1.14 μB (C1b).", "Measured: saturation moment per atom 1.17 μB (C1b).", "Measured: volume 20.47 Å³/atom (diffraction).", "Measured: volume 20.48 Å³/atom (diffraction)."], "notes_on_the_results": {"notes": ["Learned potentials relaxed some other structures of this formula and put them higher, and DFT didn't calculate them, so one may still be lower."]}, "run_times": {"relaxation_and_ground_state": ["Our DFT code, r²SCAN single point, 9 runs (spin-polarised): from 5 s (3 atoms, 6×6×6 k-mesh) to 1.9 min (12 atoms, 1,024 k-points) on 4 vCPUs, summing to 5.3 min.", "Our DFT code, r²SCAN relaxation, 5 runs (spin-polarised): from 24 s (3 atoms, 9×9×9 k-mesh, 4 steps) to 3.0 min (6 atoms, 288 k-points, 5 steps) on 4 vCPUs, summing to 7.0 min.", "Our DFT code, r²SCAN relaxation (3 atoms, 15×15×15 k-mesh, spin-polarised, 4 steps): 17 s on 16 vCPUs (AMD EPYC).", "Our DFT code, r²SCAN single point with band energies (3 atoms, 16×16×16 k-mesh, bands at 132 k-points, spin-polarised): 42 s on 4 vCPUs (AMD EPYC).", "Our DFT code, r²SCAN single point with density of states (3 atoms, 13×13×13 k-mesh, spin-polarised): 42 s on 4 vCPUs (Intel Xeon 6975P-C).", "Our DFT code, r²SCAN+SOC single point with density of states (3 atoms, 13×13×13 k-mesh): 5.3 min on 4 vCPUs (Intel Xeon Platinum 8124M).", "Together these used 81 vCPU-minutes."]}}